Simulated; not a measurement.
{"formula": "K2SnAsH", "space_group": "P2_1/m", "property": "orbital make-up of the electronic states", "method": {"name": "r²SCAN+rVV10, with Löwdin's projections of the states", "program": "our DFT code", "known_error": "In our tests on 61 crystals, our DFT code and VASP agreed within 0.05 eV on a centre and 1 point on a share nine times in ten, but another choice of orbitals often changes a share by 10 to 60% of itself, and typically moves a centre by 0.1 eV, or by 0.3 for an early metal's d and 0.7 for a metal's p."}, "notes": ["Our DFT code projects the states on free atoms' orbitals, made orthogonal by Löwdin's method, and our own script averages over energy, so counts and shares are approximate.", "A shell's centre is the mean energy of the middle 80% of its filled states, over all its element's atoms, and its marks are the means around their 10% and 90% points. Its count includes its share of the bonds, so a formally empty shell has one too.", "Energies are from the valence-band top, and states are counted down to −12 eV, or −17 for K 3p, Sn 5s, Sn 5p, As 4s and As 4p. A shell may have gaps between its marks, so its centre is a mean and needn't be a level. Weight in a distant band can pull a mark far out, and the centre too.", "The shares of the highest filled and the lowest empty state are means over any states that are degenerate with them. Those within 0.3 eV can differ, since a flatter band nearby can outweigh that state.", "The rest of the states lies in shells that aren't named, such as most elements' outer s, or in no orbital, as between the atoms. Most metals' empty p shells aren't projected on, so their neighbours' counts and shares take in part of that weight.", "These states are calculated without spin–orbit coupling, which would split Sn 5p."], "caution": "The crystal's structure or ground state is in some doubt; see the notes after the results.", "structure": {"cell": {"a": 6.665, "b": 4.111, "c": 10.526, "beta": 102.64}, "sites": [["K", "2e", 0.202, 0.25, 0.3999], ["K", "2e", 0.7175, 0.25, 0.9407], ["Sn", "2e", 0.681, 0.25, 0.3088], ["As", "2e", 0.1602, 0.25, 0.8022], ["H", "2e", 0.4174, 0.25, 0.2066]], "relaxed_in": "r²SCAN+rVV10", "starting_structure": "a calculated one from the Alexandria database"}, "values": {"filled_shells": {"K 3p": {"electrons_per_atom": 6.0, "centre_eV": -14.86, "lower_mark_eV": -15.0, "upper_mark_eV": -14.7}, "Sn 5s": {"electrons_per_atom": 1.5, "centre_eV": -6.94, "lower_mark_eV": -10.8, "upper_mark_eV": -2.0}, "Sn 5p": {"electrons_per_atom": 2.6, "centre_eV": null, "lower_mark_eV": null, "upper_mark_eV": -1.0}, "As 4s": {"electrons_per_atom": 1.7, "centre_eV": -10.07, "lower_mark_eV": -11.1, "upper_mark_eV": -6.3}, "As 4p": {"electrons_per_atom": 4.1, "centre_eV": -1.81, "lower_mark_eV": -4.6, "upper_mark_eV": -0.7}, "H 1s": {"electrons_per_atom": 1.2, "centre_eV": -4.7, "lower_mark_eV": -7.6, "upper_mark_eV": -1.5}}, "shares_within_0.3_eV_of_the_valence_band_top_percent": {"As 4p": 53, "Sn 5p": 22, "H 1s": 8, "Sn 5s": 7, "the rest": 9}, "shares_within_0.3_eV_of_the_conduction_band_bottom_percent": {"Sn 5p": 26, "As 4p": 16, "Sn 5s": 11, "As 4s": 10, "H 1s": 1, "the rest": 37}, "shares_of_the_highest_filled_state_percent": {"As 4p": 56, "Sn 5p": 20, "H 1s": 9, "Sn 5s": 7, "the rest": 8}, "shares_of_the_lowest_empty_state_percent": {"Sn 5p": 24, "As 4s": 16, "Sn 5s": 15, "As 4p": 13, "the rest": 33}}, "ground_state": {"method": "r²SCAN+rVV10", "program": "our DFT code", "energy_above_hull_meV_per_atom": 0, "magnetic_order": "none"}, "notes_on_the_results": {"notes": ["Part of Sn 5p lies far down, among the s bands, which pull its lower mark down to −7.7 eV, and can pull its centre too, which comes out at −2.80 eV, so neither is given as a value.", "The highest energy at which K 3p holds most of the states is −14.59 eV, and the next band begins 3.35 eV above that.", "The remaining notes are on the crystal's structure and ground state.", "At its size, the gap in r²SCAN+rVV10 is typically 20 to 40% too narrow, by our tests, and can be under half the real one."]}, "run_times": {"this_property": ["Our DFT code, r²SCAN+rVV10 single point with density of states (10 atoms, 72 k-points, 756-point k-mesh for the density of states): 18 s on 16 vCPUs (AMD EPYC)."]}}